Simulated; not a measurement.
{"formula": "MgAg", "space_group": "Pm-3m", "property": "a calculation that gave no result", "of": {"calculation": "a search for hops in a learned potential", "settings": {"ion": "Ag", "by": "vacancy"}}, "method": {"name": "a search for hops in a learned potential, for the crystal as relaxed in r²SCAN", "program": "UPET 0.3.1, and the DFT code"}, "structure": {"cell": {"a": 3.304}, "sites": [["Mg", "1a", 0, 0, 0], ["Ag", "1b", 0.5, 0.5, 0.5]], "relaxed_in": "r²SCAN", "starting_structure": "a measured one from the Crystallography Open Database"}, "ground_state": {"method": "r²SCAN", "program": "dft", "energy_above_hull_meV_per_atom": 0, "magnetic_order": "none"}, "notes_on_the_results": {"notes": ["No barrier is given for Ag by vacancies, since the lowest path that was found between Ag's own sites needs a hop of 3.30 Å, while Mg's lie 2.86 Å from them, so that a cycle of jumps through those, which isn't tried, may be lower. So DFT had no sound path to calculate. The search ran in the learned potential PET-MAD, in a supercell of 54 atoms that repeats every 9.9 Å, with the crystal's lattice held. The vacancy and its saddles were then relaxed again in a cell of 216 atoms (17.2 Å), whose energies are given. Energies are counted from the vacancy's lowest form. The lowest hop is one of 3.30 Å along ⟨100⟩, with its saddle at 1.45 eV. Of 2 candidate hops, 1 was followed to a saddle. As the potential relaxes them, without DFT, the hops that it followed to a saddle cross the crystal in all three directions at 1.45 eV, which fails a check and may be far off. That figure doesn't count as a value. Every barrier, place, length and energy here, but the perfect crystal's, comes from structures that the learned potential relaxed and DFT didn't. Within one search, any second potential only recalculates the energies, with no atom moved, and its figures aren't given here."]}, "run_times": {"this_calculation": ["The learned potential PET-MAD, relaxations and nudged elastic bands for a vacancy's hops, then single points of the smaller cell in PET-OMat (53 atoms, at least 1 path, minima and saddles relaxed again with 215 atoms): 72 s on 16 vCPUs (AMD EPYC)."]}}